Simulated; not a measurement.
{"formula": "TiAl7", "space_group": "Fm-3m", "property": "relaxed structure and formation energy", "method": {"name": "r²SCAN", "program": "dft", "known_error": "On alloys and other crystals with few anions or none in our tests, it missed measured formation enthalpies by 0.05 eV per atom and volumes by 1.5% on average. Its competing phases and elements may have used any of our builds. Put on one zero, their energies agreed within 0.13 meV per atom in nine of ten, but about one magnetic run in fifty ended in another state."}, "notes": ["A learned potential took the relaxation's first steps, and DFT finished it. No distortion of lower symmetry was looked for, except any that an order of spins or orbitals brings, so the crystal may be unstable against one.", "The hull is built from a list of measured and predicted phases of these elements, in the same method. Most of those were relaxed by a learned potential and then loosely by DFT, which in a few left the potential's cell as it was.", "In our tests the cohesive energies of 22 transition metals missed by 0.4 eV per atom on average, and a compound carries its elements' errors in proportion.", "The states at the Fermi level are averaged over about 0.1 eV.", "A label such as Al1 counts that element's sites, in the structure's order.", "The formation energy is relative to ω-Ti (lower in r²SCAN than its usual form) and fcc Al.", "Our list of phases has no other structure of this formula, so none was compared."], "values": {"formation_energy_eV_per_atom": -0.15, "energy_above_hull_meV_per_atom": 70, "cohesive_energy_eV_per_atom": 3.88, "band_gap_eV": 0.0, "states_at_fermi_level_per_eV_per_atom": 0.61, "unenhanced_sommerfeld_coefficient_mJ_per_K2_per_mol_of_atoms": 1.45, "density_g_per_cm3": 3.1, "volume_Å3_per_atom": 15.86, "magnetic_order": "none", "dimensions_of_bonding": 3, "is_polar": false, "nearest_neighbours_Å": {"Al–Al": 2.82, "Ti–Al": 2.82}, "neighbours": {"Ti": "12 Al at 2.82 Å [cuboctahedron]", "Al1": "12 Al at 2.82 Å [cuboctahedron]", "Al2": "2 Ti at 2.82 Å and 10 Al at 2.82 Å [cuboctahedron]"}, "lowest_mixture_of_other_formulas": [{"formula": "TiAl3", "space_group": "I4/mmm", "share_of_atoms": 0.5, "formation_energy_eV_per_atom": -0.44}, {"formula": "Al", "share_of_atoms": 0.5}], "energy_above_that_mixture_meV_per_atom": 70}, "structure": {"cell": {"a": 7.976}, "sites": [["Ti", "4a", 0, 0, 0], ["Al", "4b", 0.5, 0.5, 0.5], ["Al", "24d", 0, 0.25, 0.25]], "relaxed_in": "r²SCAN", "before_relaxation": {"source": "a calculated one from the Alexandria database", "space_group": "Fm-3m", "cell": {"a": 8.041}, "sites": [["Ti", "4a", 0, 0, 0], ["Al", "4b", 0.5, 0.5, 0.5], ["Al", "24d", 0, 0.25, 0.25]]}}, "notes_on_the_results": {"notes": ["The relaxed crystal is itself among the listed phases, one from Alexandria.", "No lower state came from starting with parallel or opposed spins. The first, coarse run had moments, which died in the relaxation."]}, "run_times": {"relaxation_and_ground_state": ["The learned potential PET-MAD, first guess at the structure, which DFT may not use (8 atoms): 13 s on 4 vCPUs (AMD EPYC).", "r²SCAN single point, 9 runs: from 3 s (8 atoms, 7×7×7 k-mesh, light settings) to 11 s (16 atoms, 256 k-points, spin-polarised, light settings) on 4 vCPUs, summing to 54 s.", "r²SCAN relaxation, 2 runs (8 atoms, 7×7×7 k-mesh, spin-polarised, 4 steps): 6 to 26 s each on 4 vCPUs (AMD EPYC).", "r²SCAN single point with band energies (8 atoms, 7×7×7 k-mesh, bands at 72 k-points): 4 s on 4 vCPUs (AMD EPYC 9R45).", "Together these used 6.9 vCPU-minutes."]}}